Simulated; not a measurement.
{"formula": "MnAlF5", "space_group": "Cmcm", "property": "vacancy", "of": {"defect": "F vacancy", "site": ["F", "8f", 0, 0.1712, 0.1165], "charge": 0}, "method": {"name": "r²SCAN+U (U = 1.7 eV on Mn) supercell, relaxed in a fixed cell", "program": "dft", "known_error": ""}, "notes": ["It is in an antiferromagnetic supercell of 84 atoms that repeats every 10.2 Å.", "With a U, the energy of elemental F has a shift that is fitted to measured formation enthalpies.", "In the compound the chemical potential of F is at most its element's, and wherever it is lower, the vacancy costs less by as much.", "Only the neutral defect was calculated, though in a crystal with a gap a charged one may cost less.", "An element's sites are numbered in the order in which the structure lists them.", "The remaining notes are on the crystal's structure and ground state.", "In our tests on five chlorides and bromides, the gap in r²SCAN with a U was up to 1.5 eV too narrow. We have tested no fluoride, whose gap may be several eV too narrow.", "r²SCAN+U can choose the wrong magnetic order, or give one to a crystal that really has none."], "values": {"formation_energy_with_its_atom_put_in_its_element_eV": 6.65, "element_as": "F₂'s fitted energy", "change_of_net_moment_muB": 1.0}, "structure": {"cell": {"a": 3.59, "b": 9.897, "c": 9.52}, "sites": [["Mn", "4a", 0, 0, 0], ["Al", "4c", 0, 0.2952, 0.25], ["F", "4c", 0, 0.8079, 0.25], ["F", "8f", 0, 0.1712, 0.1165], ["F", "8f", 0, 0.4279, 0.1154]], "relaxed_in": "r²SCAN+U (U = 1.7 eV on Mn)", "starting_structure": "a measured one from the Crystallography Open Database"}, "ground_state": {"method": "r²SCAN+U", "program": "dft", "energy_above_hull_meV_per_atom": 12, "magnetic_order": "antiferromagnetic"}, "notes_on_the_results": {"notes": ["Of the sites that DFT relaxed, the cheapest is F2.", "Relaxing moves the nearest atoms: 1 Al by 0.02 Å inwards; 1 Mn by 0.24 Å inwards.", "The crystal's gap in r²SCAN+U is 4.90 eV, and the vacancy leaves 1.0 electrons in it, about 2.8 eV above the valence band. Its empty levels lie down to about 0.1 eV under the conduction band.", "Taken as a simple anion's, the vacancy frees one electron. A U can hold it on single atoms, so relaxations were started with it on chosen atoms, and with none chosen. In the lowest, no single atom with a U takes up much of it. Of the three starts, two ended in that state. The start on 1 Mn at 2.0 Å ended with it on no single atom with a U, 0.12 eV higher. Other placements may be lower.", "The vacancy is set against the supercell relaxed without it, which lies 0.04 eV under the undistorted crystal. A learned potential (PET-OMat) finds the crystal itself ready to distort, as DFT does, so DFT started from the undistorted crystal. Other minima weren't looked for, and one may be lower. Also relaxed: F3, 0.06 eV higher (its largest move is F's 0.24 Å and its highest filled level lies about 2.8 eV above the valence band); F1, 0.37 eV higher (its largest move is F's 0.25 Å and its highest filled level lies about 2.5 eV above the valence band)."]}, "run_times": {"this_property": ["The learned potential PET-OMat, relaxations of a supercell with a vacancy (83 atoms, 3 defect positions): 1.9 min on 16 vCPUs (AMD EPYC).", "r²SCAN+U relaxation in a fixed cell, 10 runs (8 k-points, spin-polarised): from 99 s (83 atoms, 5 steps) to 4.3 min (83 atoms, 9 steps) on 16 vCPUs (Intel Xeon), summing to 25 min.", "r²SCAN+U single point, 2 runs (28 atoms, spin-polarised): 11 s (24 k-points) and 29 s (81 k-points) on 4 vCPUs (AMD EPYC 9R45).", "r²SCAN+U single point, 3 runs (3×3×3 k-mesh, spin-polarised): from 94 s (83 atoms) to 3.5 min (84 atoms) on 16 vCPUs, summing to 7.5 min.", "Together these used 9.2 vCPU-hours.", "Its runs, timed or not, include those on the perfect crystal, but not any shared ones behind its element's energy."]}}